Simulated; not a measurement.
{"material": "AlN with Be on 16.7% of the cation sites and Hf on 16.7% of the cation sites, stress-free", "series": ["AlN with 8 X on cation sites and 8 Hf on cation sites, in a cell of 48 formula units, stress-free: the element X changes", "AlN with 8 Be on cation sites and 8 X on cation sites, in a cell of 48 formula units, stress-free: the element X changes", "AlN with n Be on cation sites and n Hf on cation sites, in a cell of 48 formula units, stress-free: the number n changes"], "method": "Plane-wave PAW DFT in our DFT code, with static nuclei, in a neutral periodic cell of 48 formula units, Al32Be8Hf8N48. Structures were searched with the learned potential PET-MAD, which also proposed the steps, and relaxed on r²SCAN+rVV10's forces at the k-point (¼, ¼, ¼). Values in r²SCAN, PBEsol and LDA are each relaxed again in that functional, on its own lattice, and HSE06's are single points on the r²SCAN+rVV10 structures. Energies, gaps and charges are taken on four k-points that include Γ, after a search for lower electronic states, which also tries spin in the main method, and in the others if the gap is narrow. A gap is between the last filled and the first empty level there, a defect's included. The smooth cutoff is centred at 570 eV, or 510 eV in HSE06. The cell's size and c/a are free, and it keeps its hexagonal shape. The cations are in one fixed quasi-random arrangement. Coordinations are Hoppe's effective ones, with their weighted bond lengths. The dopants' and vacancies' sites aren't searched again in the reversed state, so it can differ in energy. Uniform reversal is a climbing elastic band on which the columns of atoms along c are held in step. The atoms are otherwise free. A barrier is its top over the starting state. That top wasn't tested for a second unstable direction, so a lower way may lie beside it. The polarisation is half the charge that a reversal moves along c, by Berry phases. Those phases, and the images' and the reversed state's energies, are at (¼, ¼, ¼). The steepest slope is the field along c at which the band's own path would run downhill throughout. Nothing is relaxed in a field, so it only estimates the intrinsic coercive field. Real films switch by nuclei and moving walls, at lower fields. The free path holds no atoms, and its barrier depends on the cell's size. It was searched with PET-MAD, on which its way between the saddles rests. The other methods have only the saddle that is highest in the main one.", "known_errors": ["The checks against measurements give mean differences, for r²SCAN+rVV10 unless another method is named. Our marks were set beforehand. A value's is in brackets, and changes between compositions or stresses have to be within 50% of their size, with 80% going the right way.", "The polarisation, against the remanent one of AlScN, AlBN, AlYN, AlGdN, GaScN and ZnMgO films: 7% off on 15 values (mark 10%); the changes are 37% off; 6 of 6 go the right way. This met our marks.", "The steepest slope of a uniform reversal's energy against its polarisation, in stress-free cells, against alloy films' coercive fields: 4.0 times as large on 9 values (mark 50%). This missed our marks. In clamped AlScN it's 6 times. Films switch by nuclei and moving walls.", "That slope's relative changes, against those of coercive fields: the changes are 39% off; 12 of 14 go the right way. This met our marks.", "Barriers have no measured values. Other dopants weren't checked, nor the effects of vacancies.", "VASP's r²SCAN+rVV10 differs by 1% on 6 barriers (of 228 meV per formula unit on average).", "In undoped crystals, on 24 barriers (of 409 meV per formula unit on average), the differences from the RPA are 3% for r²SCAN+rVV10, 4% for r²SCAN, 8% for PBEsol, 4% for LDA and 2% for HSE06.", "The free path is searched twice, the second time harder, and the lower sound one is kept. ", "Our DFT code warns that the Berry phases' mesh is coarse, but 2×2×4 k-points changed 7 polarisations by 0.2% at most.", "Another quasi-random arrangement of the dopants changed 12 uniform barriers by 4% on average, and 19 meV per formula unit at most."], "starting_state": {"r²SCAN+rVV10": {"a_A": 3.166, "c_A": 4.897, "c_over_a": 1.547, "mean_u": 0.3905, "least_and_most_buckling_of_a_column_A": [0.32, 0.7], "volume_per_cation_site_A3": 21.25, "by_element": {"Al": {"coordination": 4.0, "bond_A": 1.893, "bader_charge_e": 2.5}, "Be": {"coordination": 3.6, "bond_A": 1.809, "bader_charge_e": 1.73}, "Hf": {"coordination": 4.1, "bond_A": 2.042, "bader_charge_e": 2.33}, "N": {"coordination": 3.9, "bond_A": 1.901, "bader_charge_e": -2.34}}}, "gap_eV": {"r²SCAN+rVV10": 2.91, "HSE06": 3.68}}, "uniform_reversal": {"by the layered hexagonal structure": {"motion": "Each buckled layer flattens, and buckles the other way.", "barrier_meV_per_formula_unit": {"r²SCAN+rVV10": 163.1, "r²SCAN": 170.3, "PBEsol": 132.3, "LDA": 132.1, "HSE06": 160.5}, "polarisation_uC_per_cm2": {"r²SCAN+rVV10": 119.5, "r²SCAN": 119.7, "PBEsol": 117.8, "LDA": 119.2}, "steepest_slope_as_a_field_there_and_back_MV_per_cm": {"r²SCAN+rVV10": [18.6, 18.0], "r²SCAN": [19.2, 18.9], "PBEsol": [15.5, 15.0], "LDA": [15.7, 15.1]}, "reversed_state's_energy_meV_per_formula_unit": {"r²SCAN+rVV10": -3.9, "r²SCAN": -3.9, "PBEsol": -3.3, "LDA": -3.3}, "r²SCAN+rVV10": {"anions'_mean_travel_against_the_cations_A": 1.078, "effective_charge_of_an_anion_over_that_travel_e": -2.94, "images": {"charge_switched_uC_per_cm2": [0.0, 8.4, 20.1, 36.2, 57.7, 84.7, 115.3, 151.8, 182.2, 204.1, 219.7, 230.9, 239.0], "energy_meV_per_formula_unit": [0.0, 9.2, 36.1, 74.8, 116.4, 150.0, 162.9, 146.1, 108.0, 66.9, 30.7, 5.2, -3.9], "largest_force_left_eV_per_A": 0.03}}, "top": {"r²SCAN+rVV10": {"a_A": 3.306, "c_A": 4.32, "c_over_a": 1.307, "mean_u": 0.4969, "least_and_most_buckling_of_a_column_A": [-0.01, 0.03], "volume_per_cation_site_A3": 20.44, "by_element": {"Al": {"coordination": 4.3, "bond_A": 1.936, "bader_charge_e": 2.52}, "Be": {"coordination": 3.1, "bond_A": 1.805, "bader_charge_e": 1.74}, "Hf": {"coordination": 4.7, "bond_A": 2.069, "bader_charge_e": 2.34}, "N": {"coordination": 4.1, "bond_A": 1.939, "bader_charge_e": -2.36}}}, "gap_eV": {"r²SCAN+rVV10": 1.14, "HSE06": 1.88}}}}, "lowest_free_path_found": {"search": "PET-MAD relaxed 10 paths, towards 1 reversed state. The one that was kept, by its r²SCAN+rVV10 top, began as the route by the layered hexagonal structure, taken by single columns. It has 18 high summits in PET-MAD, of which r²SCAN+rVV10 refined 1.", "barrier_meV_per_formula_unit": {"r²SCAN+rVV10": 41.7, "r²SCAN": 39.0, "PBEsol": 41.6, "LDA": 43.7, "HSE06": 37.3}, "r²SCAN+rVV10": {"barrier_eV_per_cell": 2.0, "barrier_over_the_lowest_uniform_one": 0.26, "columns_at_the_top": {"under a fifth of the way": 10, "on their way": 1, "over four fifths of the way": 13}}, "top": {"r²SCAN+rVV10": {"a_A": 3.166, "c_A": 4.957, "c_over_a": 1.566, "mean_u": 0.5162, "least_and_most_buckling_of_a_column_A": [-0.73, 0.66], "volume_per_cation_site_A3": 21.51, "by_element": {"Al": {"coordination": 3.9, "bond_A": 1.888, "bader_charge_e": 2.5}, "Be": {"coordination": 3.6, "bond_A": 1.796, "bader_charge_e": 1.73}, "Hf": {"coordination": 4.1, "bond_A": 2.05, "bader_charge_e": 2.35}, "N": {"coordination": 3.8, "bond_A": 1.895, "bader_charge_e": -2.35}}}, "gap_eV": {"r²SCAN+rVV10": 2.92, "HSE06": 3.71}}}, "changes": {"from": "AlN, stress-free", "the barrier to uniform reversal by the layered hexagonal structure, in meV per formula unit": {"r²SCAN+rVV10": -63.1, "r²SCAN": -64.5, "PBEsol": -62.2, "LDA": -62.0, "HSE06": -63.1, "methods_agree_on_the_sign": "yes"}, "the barrier on the lowest free path found, in meV per formula unit": {"r²SCAN+rVV10": -53.3, "r²SCAN": -52.4, "PBEsol": -50.9, "LDA": -52.3, "HSE06": -54.7, "methods_agree_on_the_sign": "yes"}, "the polarisation that reverses by the layered hexagonal structure, in μC/cm²": {"r²SCAN+rVV10": -15.5, "r²SCAN": -15.0, "PBEsol": -16.0, "LDA": -16.8, "methods_agree_on_the_sign": "yes"}}, "r²SCAN+rVV10_structure_at_the_top_by_the_layered_hexagonal_structure": {"cell_A": [[9.917, 0.0, 0.0], [0.0, 11.451, 0.0], [0.0, 0.0, 8.64]], "fractional_positions": {"Al": "0.9916 0.0035 0.9716; 0.1693 0.2423 0.9719; 0.0034 0.1673 0.2222; 0.9926 0.0045 0.4753; 0.1678 0.2418 0.4773; 0.0028 0.1670 0.7256; 0.1724 0.4048 0.7244; 0.9988 0.6704 0.2297; 0.1701 0.9350 0.2234; 0.0012 0.4967 0.4812; 0.9877 0.6702 0.7178; 0.1675 0.9408 0.7225; 0.3300 0.1620 0.2349; 0.4977 0.4047 0.2195; 0.4995 0.2423 0.4798; 0.3401 0.4937 0.9637; 0.5055 0.7629 0.9500; 0.4924 0.9307 0.2158; 0.5023 0.7623 0.4957; 0.4938 0.9306 0.7295; 0.8289 0.2371 0.9623; 0.6646 0.1544 0.2298; 0.6625 0.9943 0.4753; 0.8311 0.2417 0.4866; 0.6652 0.1587 0.7151; 0.8274 0.4118 0.7215; 0.6606 0.5017 0.9539; 0.8316 0.9216 0.2129; 0.6624 0.4997 0.4939; 0.8303 0.7570 0.4815; 0.6674 0.6685 0.7259; 0.8273 0.9189 0.7343", "Be": "0.1739 0.4036 0.2263; 0.3337 0.0100 0.9516; 0.3394 0.0123 0.4966; 0.3233 0.1616 0.7136; 0.5053 0.4083 0.7278; 0.3665 0.6514 0.7287; 0.6647 0.9923 0.9698; 0.8291 0.7618 0.9631", "Hf": "0.0039 0.4999 0.9693; 0.1646 0.7632 0.9584; 0.1688 0.7630 0.4849; 0.4974 0.2380 0.9611; 0.3374 0.6632 0.2137; 0.3382 0.4907 0.4872; 0.8309 0.4086 0.2312; 0.6711 0.6738 0.2159", "N": "0.9988 0.0038 0.2170; 0.1630 0.2567 0.2231; 0.9971 0.1679 0.4730; 0.1570 0.4082 0.4935; 0.9927 0.0041 0.7262; 0.1710 0.2410 0.7223; 0.9980 0.1700 0.9711; 0.1790 0.4100 0.9513; 0.0136 0.5012 0.2253; 0.1612 0.7597 0.2210; 0.9938 0.6616 0.4731; 0.1656 0.9371 0.4770; 0.9945 0.5010 0.7208; 0.1536 0.7592 0.7209; 0.9814 0.6779 0.9718; 0.1671 0.9355 0.9655; 0.3313 0.0026 0.2221; 0.5041 0.2418 0.2251; 0.3337 0.1667 0.4636; 0.5134 0.4070 0.4585; 0.3319 0.0141 0.7210; 0.5016 0.2543 0.7176; 0.3234 0.1567 0.9810; 0.5030 0.4197 0.9846; 0.3252 0.4831 0.2175; 0.5006 0.7661 0.2180; 0.3458 0.6698 0.4713; 0.4894 0.9210 0.4800; 0.3491 0.4992 0.7260; 0.4971 0.7469 0.7252; 0.3429 0.6630 0.9714; 0.5004 0.9251 0.9619; 0.6643 0.9946 0.2366; 0.8298 0.2353 0.2224; 0.6674 0.1639 0.4754; 0.8315 0.4146 0.4792; 0.6658 0.9974 0.7063; 0.8325 0.2480 0.7219; 0.6754 0.1458 0.9674; 0.8234 0.4084 0.9683; 0.6563 0.4966 0.2204; 0.8453 0.7577 0.2365; 0.6625 0.6665 0.4777; 0.8352 0.9184 0.4712; 0.6617 0.4968 0.7236; 0.8288 0.7522 0.7084; 0.6723 0.6707 0.9643; 0.8262 0.9125 0.9721"}}, "run_times": ["one route's r²SCAN+rVV10 relaxations and elastic bands in our DFT code, with starts and steps from PET-MAD (96 atoms): 670 s on 8 vCPUs (AMD EPYC).", "a search for paths with PET-MAD, and its r²SCAN+rVV10 saddles in our DFT code, 2 runs (96 atoms): 2,334 to 6,652 s each on 16 vCPUs (AMD EPYC, Intel Xeon).", "r²SCAN+rVV10 single points in our DFT code, with a search for lower electronic states and Bader charges (96 atoms): 859 s on 8 vCPUs (Intel Xeon).", "the phases, bands and saddle relaxed again in r²SCAN, in our DFT code, with steps from PET-MAD (96 atoms): 600 s on 8 vCPUs (Intel Xeon).", "r²SCAN single points in our DFT code, with a search for lower electronic states (96 atoms): 261 s on 8 vCPUs (AMD EPYC 9755).", "the phases, bands and saddle relaxed again in PBEsol, in our DFT code, with steps from PET-MAD (96 atoms): 402 s on 8 vCPUs (Intel Xeon).", "PBEsol single points in our DFT code, with a search for lower electronic states (96 atoms): 73 s on 8 vCPUs (AMD EPYC 9755).", "the phases, bands and saddle relaxed again in LDA, in our DFT code, with steps from PET-MAD (96 atoms): 582 s on 8 vCPUs (AMD EPYC).", "LDA single points in our DFT code, with a search for lower electronic states (96 atoms): 176 s on 8 vCPUs (Intel Xeon).", "HSE06 single points in our DFT code, with a search for lower electronic states (96 atoms): 69 s on one H100.", "r²SCAN+rVV10 single points in our DFT code, with a search for lower electronic states and Berry phases (96 atoms): 998 s on 8 vCPUs (Intel Xeon).", "r²SCAN single points in our DFT code, with a search for lower electronic states and Berry phases (96 atoms): 989 s on 8 vCPUs (Intel Xeon).", "PBEsol single points in our DFT code, with a search for lower electronic states and Berry phases (96 atoms): 105 s on 8 vCPUs (AMD EPYC).", "LDA single points in our DFT code, with a search for lower electronic states and Berry phases (96 atoms): 93 s on 8 vCPUs (AMD EPYC 9755)."]}